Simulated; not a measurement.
{"formula": "NdCrOS2", "space_group": "C2/m", "property": "effective masses", "method": {"name": "r²SCAN without spin–orbit coupling or phonons, as the bare bands' conductivity masses, averaged over each edge's carriers at 300 K", "program": "Our DFT code and BoltzTraP2 26.3.1", "known_error": "We have no test on magnets, whose masses depend strongly on the functional."}, "notes": ["A carrier's mass is the harmonic mean over directions.", "The distance to the next band is the least at one k-point, among the states within 0.1 eV of the edge.", "A density-of-states mass is that of one band with both spins which would hold as many carriers.", "Real 4f levels, which are left out, can lie within the gap, and then take the place of a band edge.", "The moments are held in their order, which a real crystal may have lost at 300 K. Another order, even of nearly the same energy, can halve or double a heavy mass.", "Coordinates of k are in the reciprocal axes of the conventional cell.", "The remaining notes are on the crystal's structure and ground state.", "Nd is calculated as trivalent, with its 4f electrons held in the core, so their moment and levels are left out. Its PAW file is pslibrary's, regenerated with an added f projector that was set by agreement with VASP.", "r²SCAN can choose the wrong magnetic order, or give one to a crystal that really has none."], "caution": "Some of these results are doubtful; see the notes after them.", "structure": {"cell": {"a": 11.519, "b": 3.694, "c": 7.926, "beta": 89.95}, "sites": [["Nd", "4i", 0.2345, 0, 0.707], ["Cr", "2a", 0, 0, 0], ["Cr", "2d", 0, 0.5, 0.5], ["O", "4i", 0.335, 0, 0.4401], ["S", "4i", 0.0438, 0, 0.3018], ["S", "4i", 0.3645, 0, 0.0296]], "relaxed_in": "r²SCAN", "starting_structure": "a measured one from the Crystallography Open Database"}, "values": {"electron_mass_mₑ": 1.6, "electron_masses_by_direction_mₑ": {"at 5° from the normal to the ab plane": 0.73, "along b": 2.8, "at 5° from a": 6.0}, "electron_density_of_states_mass_mₑ": 2.5, "effective_density_of_conduction_states_at_300_K_per_cm3": 9.7e+19, "conduction_bottom_at": "near k = (1, 0.37, 0.5)", "distance_to_the_next_conduction_band_of_its_spin_eV": 0.45, "distance_to_the_conduction_bottom_of_the_other_spin_eV": 0.42, "hole_mass_mₑ": 0.41, "hole_masses_by_direction_mₑ": {"along b": 0.24, "at 3° from the normal to the bc plane": 0.34, "at 3° from c": 4.9}, "hole_density_of_states_mass_mₑ": 0.44, "effective_density_of_valence_states_at_300_K_per_cm3": 7.3e+18, "valence_top_at": "zone-boundary point k = (0, 0, 0.5)", "distance_to_the_next_valence_band_of_its_spin_eV": 0.67, "distance_to_the_valence_top_of_the_other_spin_eV": 0.06}, "ground_state": {"method": "r²SCAN", "program": "our DFT code", "energy_above_hull_meV_per_atom": 0, "magnetic_order_without_4f_moments": "ferromagnetic", "kind_of_order_is_decided_in_this_method": false}, "notes_on_the_results": {"notes": ["The gap of these bands, 0.66 eV, is well under HSE06's, 1.20, but HSE06 can overstate the gaps of such compounds, so either may be the nearer.", "The remaining notes are on the crystal's structure and ground state.", "The magnetic order is undecided, since the lowest states are too close to rank with confidence.", "The gap depends on the order: in r²SCAN and on the same k-points, another state, with opposed spins and no net moment, has a gap that is 0.07 eV wider.", "Without a U, the gap in r²SCAN of a compound with moments on an open d shell can be several times too narrow."]}, "run_times": {"this_property": ["Our DFT code, r²SCAN single point with band energies, 6 runs (10 atoms, 240 k-points, spin-polarised): from 13 s (bands at 1 k-point) to 20 s (bands at 258 k-points) on 16 vCPUs (AMD EPYC), summing to 1.7 min.", "BoltzTraP2, band interpolation and Boltzmann transport (10 atoms, 4 bands, 591 irreducible k-points): 5 s on 4 vCPUs (Intel Xeon).", "Together these used 27 vCPU-minutes."]}}